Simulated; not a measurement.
{"formula": "RbKBr2", "space_group": "P4/mmm", "property": "refractive index and optical absorption", "method": {"name": "r²SCAN+rVV10 by independent particles, moved to HSE06's gap, without excitons, local fields, phonons or spin–orbit coupling", "program": "dft", "known_error": "In our tests on 54 crystals with direct gaps over 1.2 eV, it missed the refractive index measured below the gap by 3% on average, while Abbe numbers were about a quarter too high, and absorption near the edge was often only half the measured."}, "notes": ["The onsets rest on HSE06's gap, which is too narrow in such halides, and leave out excitons, which lower a real edge and so take back part of that error. In our tests on five, that gap lay from 1.5 eV under the measured edge of absorption to 0.3 above it.", "The remaining notes are on the crystal's structure and ground state.", "The gap of a halide in r²SCAN+rVV10 is typically 25 to 35% too narrow, by our tests."], "caution": "Some of these results are doubtful; see the notes after them.", "values": {"refractive_index_at_long_wavelengths": 1.6, "electronic_permittivity": 2.57, "refractive_index_at_589_nm": 1.63, "birefringence_at_long_wavelengths": 0.0, "birefringence_at_589_nm": 0.0, "abbe_number": 38, "onset_of_direct_absorption_at_1_per_μm_eV": 5.57, "onset_above_band_gap_eV": 0.01, "onset_of_direct_absorption_at_10_per_μm_eV": 6.34, "direct_absorption_at_589_nm_per_μm": 0, "efficiency_of_an_ideal_solar_cell_0.5_μm_thick_by_direct_absorption_percent": 0.0}, "structure": {"cell": {"a": 4.744, "c": 6.708}, "sites": [["Rb", "1a", 0, 0, 0], ["K", "1d", 0.5, 0.5, 0.5], ["Br", "1b", 0, 0, 0.5], ["Br", "1c", 0.5, 0.5, 0]], "relaxed_in": "r²SCAN+rVV10", "starting_structure": "a calculated one from the Open Quantum Materials Database"}, "ground_state": {"method": "r²SCAN+rVV10", "program": "dft", "energy_above_hull_meV_per_atom": 11, "magnetic_order": "none"}, "notes_on_the_results": {"notes": ["Every transition is moved up by 0.65 eV, which makes the least direct gap 5.56 eV, as in HSE06. That is also its band gap.", "The transition across r²SCAN+rVV10's least direct gap, at Γ, is allowed: its Kane energy 2|p|²/m is 6.79 eV, as a mean over polarisations (6.6 across c and 7.1 along c). That is summed over the 3 transitions within about 0.03 eV of the lowest.", "The polarisations' onsets lie close together: their spread, from where one reaches 1 per μm to where all do, is 0.01 eV.", "Up to 13 eV, the mean ε₂, smoothed by 0.1 eV, has peaks of 4.4 at 8.3 eV and 4.7 at 10.6 eV.", "Spin–orbit coupling, which is left out, narrows the least direct gap by 0.18 eV, and may move the onsets by as much.", "The remaining notes are on the crystal's structure and ground state.", "Another structure of this formula, one from Alexandria in space group R-3m, lies 6 meV per atom below the crystal."]}, "run_times": {"this_property": ["HSE06 single point (4 atoms, 32 k-points): 9 s on 16 vCPUs (Intel Xeon).", "r²SCAN+rVV10 single point with independent-particle optics (4 atoms, 108 k-points, 43 bands, k·p interpolation between the k-points): 34 s on 4 vCPUs (Intel Xeon).", "r²SCAN+rVV10 single point with independent-particle optics (4 atoms, 108 k-points, 1 k-point for the optics, 15 empty bands): 17 s on 4 vCPUs (Intel Xeon).", "Together these used 5.8 vCPU-minutes."]}}